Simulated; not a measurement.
{"material": "amorphous SiO₂/largely crystalline HfO₂ with an oxide layer of 50% Ba and 50% Nd", "family": "dipole layers between amorphous silica and largely crystalline hafnia", "design": {"dopant": "Ba", "codopant": "Nd", "share": 50}, "added_cations_1e14_per_cm2": {"Ba": 3.63, "Nd": 3.63}, "method": "Learned potentials made this structure. NEP89 quenched the two films, and PET-MAD relaxed them, and then, with every mass set to 25 u, melted the middle of the stack at 5000 K, held it at 3200 K for 4.5 ps, cooled it to 1400 K in 9 ps and then to 100 K, and relaxed it. r²SCAN in our DFT code at 500 eV (PAW, Γ point, dipole correction) then relaxed it for up to 12 steps, towards 0.12 eV/Å. Atoms tagged 0 stayed where the potentials put them, and those tagged 2 moved as one body. The undoped stacks' and crystalline oxides' values were calculated beforehand in our DFT code, with the same PAW files. A threshold shift is the vacuum step of a blank, which is the same stack with a layer of HfO₂, less this stack's. The learned potential is poor for open 4f shells, so it melted La in place of Nd, and only the DFT relaxation tells the two apart. There Nd is trivalent, with its 4f electrons held in the core, so their levels are left out of the gap.", "check_against_measurements": "This method missed its check: for six elements, differences between mean shifts were 0.32 V off, where 0.25 was allowed and predicting no change gives 0.44. That supports a large change's direction, and not its size. The other quantities are unchecked. No measured shift was compared for Ba. No measured shift was compared for Nd.", "limits": "There is no silicon channel, gate metal or fixed charge, and the layer was put at the interface by hand. The potentials have no explicit long-range electrostatics. PET-MAD's energies favour large dipoles more than r²SCAN's do, so it probably exaggerates differences between layers. The slab's free faces can set its gap. The melt's height is fixed by an assumed volume for each oxide, which the added thickness mostly repeats.", "note": "This is one small glass. Its step scatters from glass to glass by 0.6 to 1.2 V, depending on the layer, so only the mean of many is a prediction. A state's shares are as our DFT code divides it among the atoms, and another division would give other shares.", "caution": "Some of these results are doubtful; see the notes after them.", "zero_of_the_shifts": "The blank only adds HfO₂ to HfO₂, which should shift nothing, yet its vacuum step lies 0.26 ± 0.05 V from that of the stack with no layer, for an unknown cause. So the zero of these shifts is unsure by about that much, and those from the blank were mostly more negative than the measured ones.", "threshold_shift_of_all_cells_V": {"mean": -1.04, "standard_error": 0.076, "cells": 128, "mean_from_the_stack_with_no_layer": -0.775}, "r2SCAN": {"vacuum_step_hafnia_less_silica_eV": 0.707, "slab_gap_eV": 3.174, "highest_filled_state_shares": {"O": 0.94, "Si": 0.0, "Hf": 0.02, "Ba": 0.03, "Nd": 0.01}, "lowest_empty_state_shares": {"O": 0.71, "Si": 0.25, "Hf": 0.0, "Ba": 0.02, "Nd": 0.02}, "threshold_shift_V": -2.536, "largest_force_left_eV_per_angstrom": 0.046, "dopants": {"Ba": {"effective_coordination_number": 5.24, "oxygen_bond_angstrom": 2.651, "share_of_its_oxygens_on_Si": 0.38, "share_of_its_oxygens_on_Hf": 0.56}, "Nd": {"effective_coordination_number": 4.6, "oxygen_bond_angstrom": 2.299, "share_of_its_oxygens_on_Si": 0.37, "share_of_its_oxygens_on_Hf": 0.63}}, "Si_O_Si_bridges": 44, "oxygens_on_one_Si": 8, "O_O_bonds": 0}, "structure_from_the_learned_potentials": {"cell_angstrom": [10.5, 10.5, 30.0], "elements": "O O Si O O Si O O O O Si Si O Si O O Si Si Si O Si O O O Si Si O O O O Si Si O O O O Si O O O O O Si O Si Si O Si O O O O Si O O O O O O O O Si O Si Si Si O O Si O O O O O Hf O O O O O O Hf Hf Hf Hf O Hf Hf O O O O O O O Hf O Hf O O O O O O Hf O Hf Hf O O Hf O Hf O O O O O Hf Hf Hf O O Hf O O O Hf O O O Hf Hf O O Hf O O O O Hf Hf O O O Ba Nd O Nd O O O Ba O Nd O O O Ba Ba O Nd", "tags": "100111001101111001110010100101000110100000010100001100010110011111110101211221212111122111112222212112211222112221221111111122221112212212112222111111111111111111", "positions_angstrom": [[1.241, 5.321, 16.253], [4.109, 6.675, 7.581], [1.584, 4.051, 8.104], [9.078, 7.999, 11.856], [0.866, 6.588, 11.351], [2.853, 3.706, 10.743], [2.352, 7.379, 5.828], [8.678, 5.124, 7.721], [3.047, 2.104, 10.349], [8.852, 3.271, 9.774], [1.629, 8.667, 6.548], [0.693, 5.193, 12.197], [0.644, 5.716, 13.719], [1.539, 9.528, 9.37], [6.541, 8.632, 12.265], [1.655, 8.47, 8.174], [7.398, 9.168, 8.637], [10.424, 2.414, 15.488], [7.941, 9.181, 11.712], [7.02, 4.292, 11.212], [3.836, 0.393, 6.406], [2.869, 3.189, 7.636], [9.452, 6.314, 15.769], [0.127, 3.354, 7.94], [0.053, 5.308, 15.177], [7.943, 5.652, 6.357], [7.91, 9.407, 5.537], [0.526, 9.04, 10.485], [6.96, 10.434, 7.717], [0.859, 8.647, 13.064], [5.672, 6.67, 8.001], [6.789, 10.482, 6.096], [5.194, 10.15, 5.856], [1.4, 0.573, 8.798], [1.523, 2.517, 15.55], [5.534, 3.272, 6.762], [0.203, 8.036, 11.739], [0.074, 8.82, 6.06], [6.182, 8.06, 8.696], [6.534, 6.389, 6.669], [7.602, 4.289, 5.485], [2.514, 9.981, 6.154], [3.943, 3.288, 6.406], [3.009, 9.943, 10.106], [9.007, 8.393, 6.263], [5.89, 7.177, 12.777], [3.984, 0.674, 8.011], [2.973, 6.073, 6.575], [8.116, 2.613, 7.388], [3.692, 1.853, 5.652], [1.954, 4.113, 12.054], [1.908, 4.388, 9.638], [9.042, 3.619, 8.235], [3.614, 4.779, 5.752], [7.008, 1.477, 5.452], [5.602, 6.456, 11.335], [8.846, 6.849, 5.71], [9.772, 2.147, 16.932], [9.74, 4.613, 11.787], [8.65, 8.45, 7.861], [5.913, 5.393, 8.969], [2.96, 0.908, 9.258], [8.524, 2.398, 12.252], [8.523, 3.669, 11.292], [8.474, 1.319, 13.463], [5.751, 5.072, 10.57], [4.251, 7.717, 18.969], [4.384, 4.205, 10.844], [7.038, 2.917, 6.222], [7.797, 9.611, 10.141], [1.665, 5.462, 7.326], [9.856, 1.294, 14.385], [0.398, 5.948, 24.542], [9.246, 5.926, 20.889], [2.49, 4.139, 20.359], [8.038, 7.689, 22.533], [5.317, 0.694, 22.728], [4.089, 4.481, 15.563], [8.082, 2.438, 24.488], [3.924, 9.445, 20.947], [0.392, 2.448, 24.547], [5.124, 9.609, 19.235], [2.614, 7.704, 20.324], [2.71, 3.897, 16.74], [5.226, 5.786, 19.14], [0.39, 9.451, 24.548], [6.79, 4.189, 24.115], [8.144, 7.659, 20.448], [9.269, 9.446, 20.902], [1.082, 0.765, 18.801], [3.95, 5.875, 20.882], [9.158, 7.866, 18.764], [8.038, 4.187, 22.53], [8.082, 9.434, 24.494], [5.317, 4.194, 22.725], [1.54, 7.699, 24.119], [0.067, 0.696, 22.731], [2.398, 0.75, 20.463], [2.788, 7.705, 22.532], [1.201, 2.492, 20.675], [9.022, 0.571, 18.87], [8.038, 0.686, 22.535], [5.317, 7.697, 22.727], [8.886, 2.416, 20.777], [4.967, 2.392, 18.615], [0.065, 7.699, 22.732], [4.202, 2.445, 23.014], [6.788, 7.69, 24.118], [6.259, 1.027, 19.494], [6.152, 6.149, 17.489], [1.538, 0.699, 24.122], [8.087, 5.933, 24.488], [9.453, 2.443, 23.017], [6.234, 2.447, 17.066], [5.641, 2.442, 24.542], [2.833, 9.45, 24.493], [3.507, 0.001, 14.24], [1.282, 3.793, 18.527], [7.922, 4.343, 20.389], [0.044, 9.427, 18.921], [10.316, 2.407, 19.019], [10.453, 9.536, 16.86], [1.467, 7.959, 18.58], [7.886, 0.505, 20.48], [2.788, 4.197, 22.529], [2.838, 5.949, 24.483], [2.836, 2.452, 24.491], [9.455, 5.943, 23.016], [3.772, 4.34, 18.607], [5.564, 9.881, 17.336], [7.656, 9.275, 15.459], [9.451, 9.446, 23.02], [6.787, 0.689, 24.119], [6.798, 9.179, 20.273], [5.644, 5.943, 24.539], [4.205, 5.946, 23.011], [3.64, 2.177, 17.055], [0.067, 4.194, 22.731], [9.816, 3.858, 14.956], [1.418, 9.436, 20.574], [1.543, 4.196, 24.117], [4.201, 9.446, 23.018], [5.64, 9.442, 24.546], [2.788, 0.703, 22.536], [7.266, 1.635, 14.445], [7.175, 4.607, 15.845], [9.594, 8.574, 15.018], [3.742, 0.582, 18.976], [3.146, 9.258, 12.642], [9.07, 4.122, 18.792], [4.436, 7.607, 13.353], [6.793, 6.181, 20.337], [2.444, 0.006, 16.64], [1.511, 5.935, 20.289], [0.112, 5.992, 18.39], [6.762, 6.427, 13.858], [3.844, 2.504, 20.756], [8.48, 10.374, 12.67], [4.743, 2.206, 14.627], [5.459, 7.88, 15.843], [6.175, 3.874, 19.534], [7.598, 0.596, 16.821]]}, "structure_after_r2SCAN": {"cell_angstrom": [10.5, 10.5, 30.0], "elements": "O O Si O O Si O O O O Si Si O Si O O Si Si Si O Si O O O Si Si O O O O Si Si O O O O Si O O O O O Si O Si Si O Si O O O O Si O O O O O O O O Si O Si Si Si O O Si O O O O O Hf O O O O O O Hf Hf Hf Hf O Hf Hf O O O O O O O Hf O Hf O O O O O O Hf O Hf Hf O O Hf O Hf O O O O O Hf Hf Hf O O Hf O O O Hf O O O Hf Hf O O Hf O O O O Hf Hf O O O Ba Nd O Nd O O O Ba O Nd O O O Ba Ba O Nd", "tags": "100111001101111001110010100101000110100000010100001100010110011111110101211221212111122111112222212112211222112221221111111122221112212212112222111111111111111111", "positions_angstrom": [[1.096, 5.263, 16.323], [4.109, 6.675, 7.581], [1.584, 4.051, 8.104], [9.006, 7.949, 11.78], [0.798, 6.53, 11.376], [2.84, 3.693, 10.751], [2.352, 7.379, 5.828], [8.678, 5.124, 7.721], [3.038, 2.087, 10.345], [8.828, 3.294, 9.769], [1.629, 8.667, 6.548], [0.656, 5.141, 12.242], [0.622, 5.654, 13.761], [1.539, 9.499, 9.399], [6.476, 8.633, 12.205], [1.655, 8.47, 8.174], [7.398, 9.168, 8.637], [10.311, 2.361, 15.45], [7.891, 9.156, 11.696], [7.004, 4.334, 11.209], [3.836, 0.393, 6.406], [2.869, 3.189, 7.636], [9.334, 6.278, 15.728], [0.127, 3.354, 7.94], [-0.045, 5.264, 15.2], [7.943, 5.652, 6.357], [7.91, 9.407, 5.537], [0.553, 8.987, 10.519], [6.96, 10.434, 7.717], [0.728, 8.586, 13.101], [5.672, 6.67, 8.001], [6.789, 10.482, 6.096], [5.194, 10.15, 5.856], [1.405, 0.539, 8.819], [1.402, 2.471, 15.541], [5.534, 3.272, 6.762], [0.127, 7.974, 11.75], [0.074, 8.82, 6.06], [6.182, 8.06, 8.696], [6.534, 6.389, 6.669], [7.602, 4.289, 5.485], [2.514, 9.981, 6.154], [3.943, 3.288, 6.406], [3.016, 9.912, 10.13], [9.007, 8.393, 6.263], [5.79, 7.203, 12.74], [3.984, 0.674, 8.011], [2.973, 6.073, 6.575], [8.116, 2.613, 7.388], [3.692, 1.853, 5.652], [1.929, 4.084, 12.051], [1.904, 4.371, 9.635], [9.042, 3.619, 8.235], [3.614, 4.779, 5.752], [7.008, 1.477, 5.452], [5.51, 6.48, 11.291], [8.846, 6.849, 5.71], [9.602, 2.013, 16.848], [9.711, 4.541, 11.836], [8.65, 8.45, 7.861], [5.913, 5.393, 8.969], [2.965, 0.878, 9.279], [8.388, 2.339, 12.198], [8.476, 3.648, 11.301], [8.423, 1.28, 13.439], [5.723, 5.087, 10.573], [4.081, 7.598, 18.914], [4.368, 4.192, 10.804], [7.038, 2.917, 6.222], [7.785, 9.63, 10.126], [1.665, 5.462, 7.326], [9.85, 1.295, 14.257], [0.188, 5.81, 24.491], [9.077, 5.784, 20.82], [2.301, 3.999, 20.32], [7.828, 7.551, 22.482], [5.108, 0.556, 22.677], [3.95, 4.403, 15.541], [7.873, 2.299, 24.436], [3.737, 9.323, 20.887], [0.183, 2.31, 24.496], [4.951, 9.493, 19.188], [2.442, 7.58, 20.262], [2.587, 3.819, 16.731], [5.05, 5.67, 19.113], [0.181, 9.312, 24.497], [6.581, 4.05, 24.064], [7.978, 7.522, 20.399], [9.091, 9.312, 20.841], [0.886, 0.638, 18.755], [3.766, 5.754, 20.829], [9.006, 7.704, 18.713], [7.829, 4.048, 22.478], [7.873, 9.296, 24.442], [5.108, 4.055, 22.674], [1.33, 7.561, 24.068], [-0.142, 0.558, 22.68], [2.214, 0.618, 20.408], [2.578, 7.567, 22.481], [1.002, 2.357, 20.632], [8.812, 0.426, 18.785], [7.828, 0.547, 22.484], [5.108, 7.559, 22.676], [8.706, 2.279, 20.701], [4.817, 2.262, 18.591], [-0.144, 7.56, 22.681], [3.993, 2.306, 22.963], [6.579, 7.551, 24.066], [6.039, 0.9, 19.537], [6.001, 6.041, 17.472], [1.328, 0.56, 24.071], [7.878, 5.795, 24.437], [9.244, 2.305, 22.965], [6.12, 2.32, 17.064], [5.432, 2.304, 24.491], [2.624, 9.312, 24.441], [3.39, -0.008, 14.206], [1.101, 3.667, 18.497], [7.745, 4.214, 20.336], [-0.13, 9.281, 18.866], [10.135, 2.284, 18.972], [10.297, 9.447, 16.79], [1.296, 7.824, 18.517], [7.708, 0.363, 20.426], [2.579, 4.058, 22.478], [2.629, 5.81, 24.432], [2.626, 2.314, 24.439], [9.246, 5.804, 22.964], [3.604, 4.22, 18.578], [5.452, 9.801, 17.305], [7.513, 9.211, 15.377], [9.242, 9.307, 22.968], [6.577, 0.55, 24.068], [6.64, 9.032, 20.17], [5.435, 5.804, 24.488], [3.996, 5.807, 22.959], [3.511, 2.085, 17.005], [-0.142, 4.055, 22.68], [9.712, 3.824, 14.953], [1.23, 9.299, 20.512], [1.333, 4.058, 24.066], [3.991, 9.308, 22.966], [5.431, 9.304, 24.494], [2.579, 0.564, 22.484], [7.257, 1.582, 14.471], [7.106, 4.497, 15.926], [9.461, 8.471, 15.014], [3.546, 0.448, 18.905], [2.959, 9.229, 12.64], [8.876, 4.01, 18.713], [4.332, 7.656, 13.28], [6.623, 6.052, 20.29], [2.278, -0.068, 16.598], [1.337, 5.807, 20.245], [-0.052, 5.846, 18.432], [6.634, 6.416, 13.813], [3.647, 2.368, 20.694], [8.444, 10.333, 12.647], [4.689, 2.131, 14.678], [5.317, 7.787, 15.83], [5.989, 3.755, 19.503], [7.476, 0.479, 16.778]]}, "notes_on_the_results": {"known_limit": "Where our DFT code holds a lanthanide's 4f shell in the core, it uses pslibrary's PAW files with an added f projector. That projector was set by agreement with VASP, so a repeat in VASP isn't wholly independent. "}, "run_times": ["melt and quench of 2 cells with the learned potential PET-MAD, 64 runs (162 atoms): 2,136 to 4,537 s each on 4 vCPUs (AMD EPYC, Intel Xeon).", "r²SCAN relaxation in our DFT code, 128 runs (162 atoms): 134 to 1,223 s each on 16 vCPUs (AMD EPYC, Intel Xeon).", "HSE06 single point in our DFT code, 4 runs (162 atoms): 414 to 756 s each on 16 vCPUs (AMD EPYC, Intel Xeon)."]}